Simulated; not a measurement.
{"formula": "RbTl2Br4", "space_group": "P2/m", "property": "refractive index and optical absorption", "method": {"name": "r²SCAN+rVV10 by independent particles, moved to HSE06's gap, without excitons, local fields, phonons or spin–orbit coupling", "program": "dft", "known_error": "We have no test on magnets, and in our tests on 54 other crystals with direct gaps over 1.2 eV, it missed the refractive index measured below the gap by 3% on average."}, "notes": ["The onsets share the error of HSE06's gap. We have no test on such magnets, and in our tests on 44 magnetic insulators of 3d metals HSE06 missed the measured gap by 0.7 eV on average.", "The remaining notes are on the crystal's structure and ground state.", "r²SCAN+rVV10 can choose the wrong magnetic order, or give one to a crystal that really has none."], "caution": "Some of these results are doubtful; see the notes after them.", "structure": {"cell": {"a": 7.946, "b": 4.64, "c": 8.414, "beta": 108.52}, "sites": [["Rb", "1a", 0, 0, 0], ["Tl", "1f", 0, 0.5, 0.5], ["Tl", "1g", 0.5, 0, 0.5], ["Br", "2m", 0.2026, 0, 0.6978], ["Br", "2n", 0.2299, 0.5, 0.2791]], "relaxed_in": "r²SCAN+rVV10", "starting_structure": "a calculated one from the Alexandria database"}, "values": {"refractive_index_at_long_wavelengths": 2.36, "electronic_permittivity": 5.57, "refractive_index_at_589_nm": 2.02, "refractive_index_at_589_nm_by_polarisation": {"along b": 1.82, "at 54° from c": 2.08, "at 35° from a": 2.14}, "birefringence_at_long_wavelengths": 1.159, "birefringence_at_589_nm": 0.32, "abbe_number": null, "onset_of_direct_absorption_at_1_per_μm_eV": 0.75, "onset_above_band_gap_eV": 0.17, "onset_of_direct_absorption_at_10_per_μm_eV": 0.75, "direct_absorption_at_589_nm_per_μm": 0.014, "efficiency_of_an_ideal_solar_cell_0.5_μm_thick_by_direct_absorption_percent": 6.8}, "ground_state": {"method": "r²SCAN+rVV10", "program": "dft", "energy_above_hull_meV_per_atom": 121, "magnetic_order": "antiferromagnetic"}, "notes_on_the_results": {"notes": ["Every transition is moved up by 0.48 eV, which makes the least direct gap 0.75 eV, as in HSE06. The band gap in HSE06 is 0.58 eV, and without phonons nothing is absorbed between the two.", "The transition across r²SCAN+rVV10's least direct gap is weak: its Kane energy 2|p|²/m is 0.08 eV, as a mean over polarisations. No transition at that point up to 3.0 eV higher has a mean Kane energy of 1 eV. But absorption is strong just above that gap, so the transition across the least direct gap doesn't describe the edge.", "Some polarisation reaches 1 per μm at 0.75 eV, but from 1.71 to 2.23 eV none does, and only at 2.32 eV do they all. The first polarisation lies along b and the last along b, 0° apart. In between, the strongest absorption falls back to 0.00 per μm, at 1.24 eV.", "Up to 8 eV, the mean ε₂, smoothed by 0.1 eV, has peaks of 0.18 at 1.6 eV, 2.5 at 3.3 eV, 2.9 at 3.8 eV and 6.3 at 6.3 eV.", "Light of 589 nm lies above the direct gap, so the index there is the real part of a complex one, which we haven't tested and which can change fast with the wavelength. The mean index rises by 0.1453 from 656 to 486 nm, for an Abbe number of 7.0, which doesn't count, since the crystal absorbs at or near those wavelengths.", "Sunlight (AM1.5G) offers 63.3 mA/cm² above the band gap of 0.58 eV, of which a film 500 nm thick on a mirror, with no reflection at its front, absorbs 25.6 by direct transitions. With only the radiative loss of a perfect absorber with that gap, a film's efficiency would be 6.8%. That is as uncertain as the absorption near the edge.", "The shift exceeds the gap that it corrects, so the strength of the absorption near the edge is uncertain. Where that absorption is strong, the index is uncertain too, even at long wavelengths. In a magnet one shift for all transitions is crude, and those within an ion's own shell, which colour many such crystals, are missing. If p, d or f levels of Tl form a band edge, spin–orbit coupling mixes them, which can brighten a weak or forbidden transition, though not one that parity forbids, and can shrink the spread between polarisations.", "A weaker band lies below the main absorption, and the onset at 1 per μm may be either's.", "The remaining notes are on the crystal's structure and ground state.", "In r²SCAN+rVV10, a gap as narrow as this crystal's is often half the real one, or less.", "By the formula's charges, its Tl has a partly filled s shell, so in the real crystal those ions may split into two valences, and have no moments. In our tests the lowest forms of BaBiO₃, SrBiO₃ and BiO₂ had two Bi sites and no moments."]}, "run_times": {"this_property": ["HSE06 single point with band energies, 2 runs (14 atoms, 16 k-points, spin-polarised): 59 s (bands at 9 k-points) and 63 s (bands at 3 k-points) on 16 vCPUs (Intel Xeon).", "r²SCAN+rVV10 single point with independent-particle optics (14 atoms, 4×4×4 k-mesh, 161 bands, k·p interpolation between the k-points, spin-polarised): 72 s on 16 vCPUs (Intel Xeon).", "r²SCAN+rVV10 single point with independent-particle optics (14 atoms, 4×4×4 k-mesh, 1 k-point for the optics, 20 empty bands, spin-polarised): 43 s on 16 vCPUs (Intel Xeon).", "Together these used 63 vCPU-minutes."]}}